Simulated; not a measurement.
{"formula": "C10H12Cl4MnN2", "space_group": "P-1", "property": "band gap", "method": {"name": "HSE06, without phonons or spin–orbit coupling", "program": "dft", "known_error": "We have no test on such magnets, and in our tests on 44 magnetic insulators of 3d metals HSE06 missed the measured gap by 0.7 eV on average."}, "notes": ["Excitations within a partly filled d shell can absorb light far below this gap.", "The remaining notes are on the crystal's structure and ground state.", "r²SCAN+rVV10 can choose the wrong magnetic order, or give one to a crystal that really has none."], "caution": "The crystal's structure or ground state is in some doubt; see the notes after the results.", "structure": {"cell": {"a": 7.549, "b": 7.941, "c": 12.203, "alpha": 89.22, "beta": 83.46, "gamma": 80.4}, "sites": [["N", "2i", 0.2055, 0.3346, 0.4153], ["N", "2i", 0.2482, 0.7384, 0.9248], ["H", "2i", 0.0254, 0.5807, 0.6593], ["H", "2i", 0.072, 0.8956, 0.3716], ["H", "2i", 0.0935, 0.5484, 0.9216], ["H", "2i", 0.1247, 0.9488, 0.1861], ["H", "2i", 0.1626, 0.2524, 0.1504], ["H", "2i", 0.1627, 0.1456, 0.8504], ["H", "2i", 0.2175, 0.7308, 0.5216], ["H", "2i", 0.263, 0.0935, 0.6368], ["H", "2i", 0.2818, 0.3965, 0.3581], ["H", "2i", 0.3483, 0.6551, 0.9567], ["H", "2i", 0.4036, 0.929, 0.9236], ["H", "2i", 0.4327, 0.2504, 0.4924], ["Mn", "2i", 0.4459, 0.6752, 0.2204], ["C", "2i", 0.0088, 0.1696, 0.5682], ["C", "2i", 0.0174, 0.0385, 0.1555], ["C", "2i", 0.04, 0.2069, 0.1358], ["C", "2i", 0.0279, 0.3436, 0.4076], ["C", "2i", 0.0743, 0.7393, 0.5157], ["C", "2i", 0.0971, 0.6818, 0.9048], ["C", "2i", 0.1421, 0.015, 0.8644], ["C", "2i", 0.1926, 0.1629, 0.5733], ["C", "2i", 0.2756, 0.8991, 0.9052], ["C", "2i", 0.2898, 0.2477, 0.4947], ["Cl", "2i", 0.1614, 0.602, 0.2001], ["Cl", "2i", 0.391, 0.3196, 0.9552], ["Cl", "2i", 0.4069, 0.9463, 0.3014], ["Cl", "2i", 0.4151, 0.5424, 0.6708]], "relaxed_in": "r²SCAN+rVV10", "starting_structure": "a measured one from the Crystallography Open Database"}, "values": {"band_gap_eV": 3.61, "gap_type": "direct", "valence_top_at": "Γ", "conduction_bottom_at": "Γ", "least_direct_gap_eV": 3.61}, "ground_state": {"method": "r²SCAN+rVV10", "program": "dft", "energy_above_hull_meV_per_atom": 176, "band_gap_eV": 2.27, "magnetic_order": "ferromagnetic", "kind_of_order_is_decided_in_this_method": false}, "notes_on_the_results": {"notes": ["Both edges belong to the majority spin.", "The remaining notes are on the crystal's structure and ground state.", "Its volume ends 5% smaller than in the measured structure from which it began. The calculation leaves out thermal and zero-point expansion.", "The magnetic order is undecided, since the lowest states are too close to rank with confidence."]}, "run_times": {"this_property": ["HSE06 single point with band energies (58 atoms, 12 k-points, bands at 6 k-points, spin-polarised): 1.9 min on 32 vCPUs (Intel Xeon)."]}}